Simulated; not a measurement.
{"formula": "KTaH2Cl8", "space_group": "P-1", "property": "electric field gradients and quadrupole couplings", "method": {"name": "r²SCAN+rVV10", "program": "dft", "known_error": "In our tests on 74 crystals, 83 quadrupole couplings of various elements lay typically 10% from the measured ones, and within 25% four times in five, though small ones can be far off."}, "notes": ["The gradients are for atoms at rest. Vzz is the tensor's principal value of largest size. A coupling is the size of eQVzz/h, for the isotope's tabulated quadrupole moment Q (Stone, IAEA, INDC(NDS)-0833, 2021). A site's number counts its element's sites in the structure's order.", "Spin–orbit coupling is left out, which can move the gradients at and beside Ta. In our tests it moved some heavy elements' by next to nothing, and Bi's in Bi₂Se₃ by over half.", "Our tests had no ²H.", "The remaining notes are on the crystal's structure and ground state.", "The gap of a halide in r²SCAN+rVV10 is typically 25 to 35% too narrow, by our tests."], "values": {"sites": {"K": {"Vzz_1e21_V_per_m2": -1.28, "asymmetry": 0.56, "isotope": "39K", "quadrupole_coupling_size_MHz": 1.87, "highest_NQR_line_MHz": 0.982}, "Ta": {"Vzz_1e21_V_per_m2": 3.48, "asymmetry": 0.7, "isotope": "181Ta", "quadrupole_coupling_size_MHz": 266, "highest_NQR_line_MHz": 54.1}, "H": {"Vzz_1e21_V_per_m2": 2.17, "asymmetry": 0.02, "isotope": "2H", "quadrupole_coupling_size_MHz": 0.15, "highest_NQR_line_MHz": 0.113}, "Cl1": {"Vzz_1e21_V_per_m2": 8.38, "asymmetry": 0.16, "Vzz_axis": "towards a neighbouring Ta", "isotope": "35Cl", "quadrupole_coupling_size_MHz": 16.6, "highest_NQR_line_MHz": 8.32}, "Cl2": {"Vzz_1e21_V_per_m2": 8.06, "asymmetry": 0.23, "Vzz_axis": "towards a neighbouring Ta", "isotope": "35Cl", "quadrupole_coupling_size_MHz": 15.9, "highest_NQR_line_MHz": 8.03}, "Cl3": {"Vzz_1e21_V_per_m2": 8.17, "asymmetry": 0.48, "Vzz_axis": "towards a neighbouring Ta", "isotope": "35Cl", "quadrupole_coupling_size_MHz": 16.1, "highest_NQR_line_MHz": 8.38}, "Cl4": {"Vzz_1e21_V_per_m2": 28.5, "asymmetry": 0.13, "Vzz_axis": "towards a neighbouring H", "isotope": "35Cl", "quadrupole_coupling_size_MHz": 56.3, "highest_NQR_line_MHz": 28.2}}}, "structure": {"cell": {"a": 6.2, "b": 6.429, "c": 8.65, "alpha": 116.26, "beta": 93.67, "gamma": 99.36}, "sites": [["K", "1a", 0, 0, 0], ["Ta", "1b", 0, 0, 0.5], ["H", "2i", 0.4515, 0.5225, 0.7937], ["Cl", "2i", 0.0564, 0.7104, 0.2268], ["Cl", "2i", 0.1559, 0.8026, 0.6368], ["Cl", "2i", 0.3524, 0.2306, 0.5306], ["Cl", "2i", 0.5013, 0.7214, 0.9384]], "relaxed_in": "r²SCAN+rVV10", "starting_structure": "a calculated one from the Alexandria database"}, "ground_state": {"method": "r²SCAN+rVV10", "program": "dft", "energy_above_hull_meV_per_atom": 20, "magnetic_order": "none"}, "notes_on_the_results": {"notes": ["By Löwdin's projections, Cl1's p orbital along the axis of Vzz holds 1.70 electrons, and the two across it 1.85 each on average; Cl3's p orbital along the axis of Vzz holds 1.69 electrons, and the two across it 1.83 each on average; Cl4's p orbital along the axis of Vzz holds 1.41 electrons, and the two across it 1.98 each on average. These counts move charge from anions to cations, so they compare only between sites with like neighbours, and to about 0.03 electron. In our tests such counts followed large changes of a gradient, but not always those of about 10%."]}, "run_times": {"this_property": ["r²SCAN+rVV10 single point with electric field gradients (12 atoms, 144 k-points): 9 s on 16 vCPUs (Intel Xeon).", "r²SCAN+rVV10 single point (12 atoms, 144 k-points): 11 s on 16 vCPUs (Intel Xeon).", "Together these used 5.3 vCPU-minutes."]}}